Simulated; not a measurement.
{"formula": "Rh3Zn2Ga", "space_group": "P4/mmm", "property": "plasma frequency and Fermi velocity", "method": {"name": "r²SCAN", "program": "The DFT code and BoltzTraP2 26.3.1", "known_error": "In our tests on 28 metals, its plasma frequencies missed the measured ones by 13% in the median and were mostly too high, most of all in the magnets Fe and FeSn, at 1.7 and 2.6 times the measured."}, "notes": ["BoltzTraP2 interpolated the bands from 234 irreducible k-points. The sums over the Fermi surface are at 300 K, without spin–orbit coupling. The plasma frequency is Drude's, unscreened. All electrons are taken to have one mean free path λ, which isn't calculated. Correlations that make electrons heavier are left out."], "values": {"plasma_frequency_eV": 6.14, "rms_fermi_velocity_1e5_m_per_s": 7.59, "resistivity_times_mean_free_path_1e-16_ohm_m2": 10.3, "lowest_plasma_frequency_eV": 5.65, "highest_plasma_frequency_eV": 6.37, "resistivity_times_mean_free_path_along_best_axis_1e-16_ohm_m2": 9.39, "resistivity_times_mean_free_path_along_worst_axis_1e-16_ohm_m2": 12.7}, "structure": {"cell": {"a": 2.988, "c": 8.964}, "sites": [["Rh", "1a", 0, 0, 0], ["Rh", "2g", 0, 0, 0.3369], ["Zn", "2h", 0.5, 0.5, 0.1639], ["Ga", "1d", 0.5, 0.5, 0.5]], "relaxed_in": "r²SCAN", "starting_structure": "a calculated one from the Alexandria database"}, "ground_state": {"method": "r²SCAN", "program": "dft", "energy_above_hull_meV_per_atom": 12, "magnetic_order": "none"}, "notes_on_the_results": {"notes": ["The plasma frequency is 6.37 eV in the ab plane and 5.65 along c, with a root mean square of 6.14. On their own k-mesh, these sums have 0.33 states per eV and atom at the Fermi level.", "The resistivity times λ is 9.39 × 10⁻¹⁶ Ω m² in the ab plane and 12.7 along c, with a harmonic mean of 10.3.", "The remaining notes are on the crystal's structure and ground state.", "The crystal lies 12 meV per atom above another structure of this formula, one built by analogy with a form of Sc₂Rh₃Ga, in space group P-3m1."]}, "run_times": {"this_property": ["r²SCAN single point with band energies, 3 runs (6 atoms, 486 k-points): from 9 s (bands at 105 k-points) to 22 s (bands at 320 k-points) on 4 vCPUs (AMD EPYC), summing to 44 s.", "BoltzTraP2, band interpolation and Boltzmann transport, 2 runs (6 atoms): 10 s (7 bands, 105 irreducible k-points) and 12 s (8 bands, 234 irreducible k-points) on 4 vCPUs (AMD EPYC).", "Together these used 4.4 vCPU-minutes."]}}